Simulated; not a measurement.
{"material": "amorphous SiO₂/largely crystalline HfO₂ with an oxide layer of 75% Ti and 25% Tb", "family": "dipole layers between amorphous silica and largely crystalline hafnia", "design": {"dopant": "Tb", "codopant": "Ti", "share": 75}, "added_cations_1e14_per_cm2": {"Tb": 1.81, "Ti": 5.44}, "method": "Learned potentials made this structure. NEP89 quenched the two films, and PET-MAD relaxed them, and then, with every mass set to 25 u, melted the middle of the stack at 5000 K, held it at 3200 K for 4.5 ps, cooled it to 1400 K in 9 ps and then to 100 K, and relaxed it. r²SCAN in our DFT code at 500 eV (PAW, Γ point, dipole correction) then relaxed it for up to 12 steps, towards 0.12 eV/Å. Atoms tagged 0 stayed where the potentials put them, and those tagged 2 moved as one body. The undoped stacks' and crystalline oxides' values were calculated beforehand in our DFT code, with the same PAW files. A threshold shift is the vacuum step of a blank, which is the same stack with a layer of HfO₂, less this stack's. The learned potential is poor for open 4f shells, so it melted Y in place of Tb, and only the DFT relaxation tells the two apart. There Tb is trivalent, with its 4f electrons held in the core, so their levels are left out of the gap.", "check_against_measurements": "This method missed its check: for six elements, differences between mean shifts were 0.32 V off, where 0.25 was allowed and predicting no change gives 0.44. That supports a large change's direction, and not its size. The other quantities are unchecked. No measured shift was compared for Tb. Measured with Ti alone, in other stacks: about +0.25 V for 1 nm of its oxide (Maeng et al., Applied Physics Letters 96, 082905, 2010).", "limits": "There is no silicon channel, gate metal or fixed charge, and the layer was put at the interface by hand. The potentials have no explicit long-range electrostatics. PET-MAD's energies favour large dipoles more than r²SCAN's do, so it probably exaggerates differences between layers. The slab's free faces can set its gap. The melt's height is fixed by an assumed volume for each oxide, which the added thickness mostly repeats.", "note": "This is one small glass. Its step scatters from glass to glass by 0.6 to 1.2 V, depending on the layer, so only the mean of many is a prediction. A state's shares are as our DFT code divides it among the atoms, and another division would give other shares.", "caution": "Some of these results are doubtful; see the notes after them.", "zero_of_the_shifts": "The blank only adds HfO₂ to HfO₂, which should shift nothing, yet its vacuum step lies 0.26 ± 0.05 V from that of the stack with no layer, for an unknown cause. So the zero of these shifts is unsure by about that much, and those from the blank were mostly more negative than the measured ones. This layer's mean shift is negative from the blank and positive from the stack with no layer, so the calculation doesn't show which way it moves a threshold.", "threshold_shift_of_all_cells_V": {"mean": -0.127, "standard_error": 0.06, "cells": 128, "mean_from_the_stack_with_no_layer": 0.138}, "r2SCAN": {"vacuum_step_hafnia_less_silica_eV": -1.365, "slab_gap_eV": 3.055, "highest_filled_state_shares": {"Si": 0.0, "O": 0.94, "Hf": 0.06, "Ti": 0.0, "Tb": 0.0}, "lowest_empty_state_shares": {"Si": 0.0, "O": 0.19, "Hf": 0.04, "Ti": 0.76, "Tb": 0.01}, "threshold_shift_V": 0.205, "largest_force_left_eV_per_angstrom": 0.095, "dopants": {"Tb": {"effective_coordination_number": 6.57, "oxygen_bond_angstrom": 2.349, "share_of_its_oxygens_on_Si": 0.0, "share_of_its_oxygens_on_Hf": 0.71}, "Ti": {"effective_coordination_number": 4.54, "oxygen_bond_angstrom": 1.896, "share_of_its_oxygens_on_Si": 0.09, "share_of_its_oxygens_on_Hf": 0.65}}, "Si_O_Si_bridges": 47, "oxygens_on_one_Si": 2, "O_O_bonds": 0}, "structure_from_the_learned_potentials": {"cell_angstrom": [10.5, 10.5, 30.0], "elements": "Si Si O O Si O Si O Si Si O O O O O O Si O O Si O O Si O O O O O Si O O O O Si O O Si Si O O Si O Si Si O O Si Si O O O O O O Si O O O O O O O Si O O Si O Si Si O O Si O O O O O O Hf O Hf O O O Hf O O O O O O O Hf O O Hf O O O Hf O Hf Hf Hf Hf O Hf O Hf Hf O Hf O O O O O Hf O O Hf Hf O O Hf Hf O O O O O O O O O Hf Hf O O O Hf O Hf Hf O Ti O O Ti Ti O O O Ti O Tb O O Ti O O Ti O O O O Tb", "tags": "01010000111000011101111001001111111001100001110001010110001110011110111022211112211121111122122211112122122121122121211221212111121112221121111211111111111111111111111", "positions_angstrom": [[4.026, 0.804, 6.464], [8.704, 4.4, 13.535], [7.85, 9.579, 5.618], [7.786, 6.639, 10.422], [6.425, 9.243, 6.376], [7.815, 1.216, 8.832], [9.622, 6.257, 6.293], [5.628, 2.714, 9.111], [4.888, 7.877, 11.291], [2.782, 2.522, 10.877], [1.436, 5.494, 11.922], [0.784, 2.546, 5.773], [5.471, 4.987, 5.824], [0.204, 5.222, 5.593], [9.85, 6.064, 7.912], [5.498, 7.721, 9.775], [6.698, 1.79, 9.853], [1.937, 10.012, 9.956], [6.724, 6.075, 7.885], [6.482, 6.448, 9.448], [10.414, 4.411, 10.056], [3.674, 3.829, 10.565], [0.542, 4.195, 11.55], [9.876, 7.841, 5.946], [8.093, 5.905, 5.784], [4.668, 9.384, 11.851], [2.8, 4.302, 5.712], [1.184, 4.244, 7.786], [7.604, 6.98, 12.029], [5.854, 0.531, 10.419], [1.627, 6.258, 9.415], [2.24, 2.052, 9.441], [9.823, 3.911, 12.506], [4.762, 4.049, 9.391], [5.725, 5.15, 10.03], [3.598, 0.368, 7.997], [8.024, 10.09, 8.741], [1.942, 6.692, 10.961], [6.013, 7.248, 12.284], [4.524, 2.376, 6.308], [1.084, 0.961, 6.076], [5.212, 10.276, 5.992], [9.383, 9.387, 6.188], [8.8, 9.753, 11.744], [9.164, 6.473, 20.006], [3.631, 1.366, 11.586], [1.238, 4.073, 6.174], [2.177, 0.593, 8.786], [4.113, 4.438, 7.965], [5.774, 1.211, 12.992], [6.049, 7.687, 5.977], [3.478, 7.08, 11.29], [2.629, 0.649, 5.596], [8.202, 9.567, 10.243], [7.297, 1.839, 12.68], [6.734, 9.429, 7.978], [9.28, 9.691, 7.793], [1.032, 0.646, 7.664], [7.311, 2.499, 11.171], [1.505, 2.911, 11.755], [1.01, 7.959, 11.258], [10.432, 10.447, 5.495], [4.257, 4.004, 6.408], [8.188, 0.483, 12.607], [7.996, 5.741, 12.972], [1.283, 9.536, 11.378], [10.333, 10.19, 11.59], [0.467, 5.274, 8.806], [4.945, 0.464, 11.751], [8.48, 8.307, 12.434], [2.2, 9.862, 12.651], [6.55, 6.152, 6.291], [5.425, 9.747, 23.693], [7.891, 8.328, 22.351], [2.876, 9.871, 23.806], [0.123, 1.261, 14.965], [1.245, 2.838, 20.116], [0.057, 1.088, 21.748], [2.414, 2.966, 18.387], [10.399, 9.898, 23.849], [9.727, 1.324, 23.497], [4.136, 8.794, 14.843], [0.128, 8.219, 21.776], [9.039, 7.861, 17.839], [9.494, 4.661, 23.364], [0.51, 6.301, 16.471], [9.205, 9.775, 19.658], [6.409, 4.63, 18.017], [3.336, 1.346, 17.4], [0.195, 4.712, 21.767], [2.987, 6.528, 23.734], [7.915, 4.476, 22.18], [5.316, 1.398, 19.72], [0.491, 2.987, 23.643], [8.36, 6.354, 23.824], [6.647, 9.932, 22.124], [8.609, 1.039, 18.063], [1.143, 8.269, 14.535], [5.295, 4.883, 21.764], [0.186, 8.341, 16.243], [5.455, 1.272, 21.888], [4.932, 8.403, 19.625], [4.13, 8.21, 23.245], [1.82, 2.983, 22.118], [7.834, 9.624, 17.9], [2.643, 8.237, 21.831], [1.532, 9.934, 22.2], [9.218, 2.917, 19.756], [4.182, 1.024, 23.497], [10.211, 1.099, 19.62], [9.025, 4.893, 18.018], [9.552, 8.003, 23.401], [0.3, 6.414, 23.705], [4.136, 6.55, 19.541], [2.721, 4.775, 21.89], [3.955, 10.236, 19.616], [5.708, 1.714, 24.505], [5.133, 4.662, 19.747], [6.518, 10.235, 20.095], [8.578, 2.934, 24.205], [6.856, 6.302, 22.307], [10.293, 4.742, 19.75], [7.966, 0.844, 22.776], [6.114, 1.713, 17.875], [4.25, 4.911, 23.399], [7.623, 6.372, 18.411], [9.459, 4.763, 14.914], [3.815, 8.512, 17.75], [1.23, 6.479, 20.047], [3.406, 2.988, 23.568], [1.266, 10.001, 20.056], [6.139, 9.578, 16.629], [3.87, 6.387, 16.177], [5.479, 6.74, 23.681], [2.66, 1.119, 21.976], [1.614, 6.438, 22.136], [7.778, 2.98, 18.29], [5.366, 8.236, 21.595], [5.938, 4.267, 24.185], [3.887, 2.876, 19.868], [2.41, 10.1, 18.276], [1.512, 3.28, 16.257], [10.333, 8.088, 19.647], [6.768, 2.781, 23.266], [1.691, 9.943, 16.262], [10.415, 4.5, 16.453], [3.817, 4.483, 17.952], [6.526, 3.035, 20.024], [5.098, 5.035, 16.544], [9.049, 1.197, 15.966], [5.205, 3.58, 15.596], [6.688, 6.047, 20.176], [1.157, 8.349, 18.081], [2.495, 9.499, 14.416], [6.337, 6.661, 16.536], [5.276, 1.348, 15.802], [3.055, 0.954, 14.747], [9.209, 2.936, 16.688], [1.691, 1.451, 15.829], [6.638, 8.149, 18.713], [9.196, 9.764, 16.296], [5.017, 8.086, 16.288], [0.981, 1.233, 18.051], [7.694, 3.11, 13.608], [1.106, 4.572, 18.258], [7.443, 1.195, 15.328], [2.485, 6.401, 17.943]]}, "structure_after_r2SCAN": {"cell_angstrom": [10.5, 10.5, 30.0], "elements": "Si Si O O Si O Si O Si Si O O O O O O Si O O Si O O Si O O O O O Si O O O O Si O O Si Si O O Si O Si Si O O Si Si O O O O O O Si O O O O O O O Si O O Si O Si Si O O Si O O O O O O Hf O Hf O O O Hf O O O O O O O Hf O O Hf O O O Hf O Hf Hf Hf Hf O Hf O Hf Hf O Hf O O O O O Hf O O Hf Hf O O Hf Hf O O O O O O O O O Hf Hf O O O Hf O Hf Hf O Ti O O Ti Ti O O O Ti O Tb O O Ti O O Ti O O O O Tb", "tags": "01010000111000011101111001001111111001100001110001010110001110011110111022211112211121111122122211112122122121122121211221212111121112221121111211111111111111111111111", "positions_angstrom": [[4.026, 0.804, 6.464], [8.551, 4.317, 13.498], [7.85, 9.579, 5.618], [7.725, 6.647, 10.409], [6.425, 9.243, 6.376], [7.815, 1.216, 8.832], [9.622, 6.257, 6.293], [5.628, 2.714, 9.111], [4.804, 7.844, 11.27], [2.721, 2.517, 10.876], [1.326, 5.502, 11.941], [0.784, 2.546, 5.773], [5.471, 4.987, 5.824], [0.204, 5.222, 5.593], [9.85, 6.064, 7.912], [5.408, 7.691, 9.754], [6.66, 1.75, 9.838], [1.9, 10.014, 9.958], [6.724, 6.075, 7.885], [6.428, 6.441, 9.436], [10.364, 4.426, 10.05], [3.661, 3.79, 10.575], [0.453, 4.193, 11.555], [9.876, 7.841, 5.946], [8.093, 5.905, 5.784], [4.566, 9.352, 11.81], [2.8, 4.302, 5.712], [1.184, 4.244, 7.786], [7.52, 6.947, 12.012], [5.751, 0.514, 10.363], [1.652, 6.209, 9.415], [2.209, 2.055, 9.43], [9.734, 3.882, 12.516], [4.741, 4.031, 9.395], [5.687, 5.144, 10.035], [3.598, 0.368, 7.997], [8.024, 10.09, 8.741], [1.874, 6.666, 10.961], [5.933, 7.225, 12.265], [4.524, 2.376, 6.308], [1.084, 0.961, 6.076], [5.212, 10.276, 5.992], [9.383, 9.387, 6.188], [8.718, 9.709, 11.748], [8.622, 6.268, 20.069], [3.502, 1.309, 11.585], [1.238, 4.073, 6.174], [2.177, 0.593, 8.786], [4.113, 4.438, 7.965], [5.65, 1.153, 12.934], [6.049, 7.687, 5.977], [3.396, 7.052, 11.323], [2.629, 0.649, 5.596], [8.132, 9.55, 10.244], [7.177, 1.752, 12.671], [6.734, 9.429, 7.978], [9.28, 9.691, 7.793], [1.032, 0.646, 7.664], [7.269, 2.416, 11.175], [1.439, 2.924, 11.739], [0.899, 7.924, 11.146], [10.432, 10.447, 5.495], [4.257, 4.004, 6.408], [8.082, 0.404, 12.64], [7.884, 5.679, 12.934], [1.186, 9.49, 11.331], [10.248, 10.165, 11.572], [0.467, 5.274, 8.806], [4.836, 0.425, 11.69], [8.404, 8.26, 12.433], [2.057, 9.696, 12.664], [6.55, 6.152, 6.291], [4.82, 9.505, 23.768], [7.286, 8.086, 22.426], [2.27, 9.628, 23.882], [-0.3, 1.042, 15.023], [0.698, 2.61, 20.178], [-0.546, 0.871, 21.818], [1.899, 2.748, 18.462], [9.793, 9.656, 23.925], [9.122, 1.082, 23.572], [3.702, 8.586, 14.903], [-0.48, 7.97, 21.847], [8.542, 7.642, 17.885], [8.889, 4.419, 23.439], [0.076, 6.132, 16.549], [8.653, 9.559, 19.7], [5.911, 4.432, 18.091], [2.831, 1.138, 17.472], [-0.414, 4.477, 21.835], [2.381, 6.286, 23.809], [7.31, 4.234, 22.255], [4.784, 1.18, 19.787], [-0.115, 2.745, 23.718], [7.755, 6.111, 23.9], [6.041, 9.69, 22.199], [8.118, 0.836, 18.092], [0.694, 8.145, 14.531], [4.698, 4.641, 21.828], [-0.259, 8.152, 16.258], [4.85, 1.03, 21.963], [4.435, 8.21, 19.67], [3.525, 7.968, 23.32], [1.215, 2.741, 22.193], [7.365, 9.404, 17.918], [2.038, 7.995, 21.906], [0.926, 9.692, 22.275], [8.684, 2.707, 19.786], [3.577, 0.782, 23.573], [9.676, 0.885, 19.683], [8.53, 4.707, 18.067], [8.947, 7.761, 23.477], [-0.305, 6.171, 23.781], [3.639, 6.341, 19.585], [2.115, 4.533, 21.965], [3.407, 10.022, 19.687], [5.102, 1.472, 24.58], [4.605, 4.446, 19.806], [5.939, 9.99, 20.174], [7.972, 2.691, 24.281], [6.251, 6.06, 22.382], [9.76, 4.54, 19.806], [7.36, 0.601, 22.851], [5.606, 1.492, 17.936], [3.644, 4.669, 23.474], [7.118, 6.171, 18.499], [9.176, 4.616, 14.945], [3.335, 8.313, 17.804], [0.673, 6.254, 20.104], [2.801, 2.746, 23.643], [0.698, 9.762, 20.134], [5.673, 9.391, 16.659], [3.408, 6.187, 16.225], [4.873, 6.498, 23.756], [2.055, 0.877, 22.051], [1.008, 6.196, 22.211], [7.261, 2.768, 18.328], [4.75, 8.014, 21.661], [5.333, 4.024, 24.26], [3.362, 2.661, 19.935], [1.888, 9.89, 18.346], [1.052, 3.064, 16.35], [9.805, 7.882, 19.695], [6.162, 2.539, 23.341], [1.254, 9.739, 16.307], [9.972, 4.3, 16.55], [3.316, 4.261, 18.004], [6.006, 2.797, 20.08], [4.622, 4.825, 16.603], [8.62, 1.014, 16.024], [4.772, 3.372, 15.659], [6.146, 5.849, 20.258], [0.657, 8.163, 18.135], [2.097, 9.323, 14.445], [5.862, 6.446, 16.593], [4.838, 1.115, 15.855], [2.644, 0.77, 14.804], [8.755, 2.753, 16.75], [1.272, 1.249, 15.88], [6.134, 7.951, 18.739], [8.745, 9.566, 16.346], [4.558, 7.867, 16.358], [0.472, 1.005, 18.135], [7.56, 3.02, 13.602], [0.604, 4.361, 18.332], [7.027, 1.055, 15.357], [1.993, 6.201, 17.995]]}, "notes_on_the_results": {"known_limit": "Where our DFT code holds a lanthanide's 4f shell in the core, it uses pslibrary's PAW files with an added f projector. That projector was set by agreement with VASP, so a repeat in VASP isn't wholly independent. "}, "run_times": ["melt and quench of 2 cells with the learned potential PET-MAD, 64 runs (167 atoms): 2,082 to 5,155 s each on 4 vCPUs (AMD EPYC, Intel Xeon).", "r²SCAN relaxation in our DFT code, 128 runs (167 atoms): 120 to 1,335 s each on 16 vCPUs (AMD EPYC, Intel Xeon).", "HSE06 single point in our DFT code, 4 runs (167 atoms): 457 to 1,070 s each on 16 vCPUs (AMD EPYC, Intel Xeon)."]}